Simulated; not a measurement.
{"formula": "Ca2AgBiS4", "space_group": "Fmm2", "property": "point defect", "of": {"defect": "F on S's site", "site": ["S", "8c", 0, 0.2459, 0.4687]}, "method": {"name": "r²SCAN supercell at one k-point, searched from several starting structures in PBEsol, corrected for its size, and set against HSE06's band edges", "program": "VASP 6.6.1, with our DFT code for the band edges and the permittivity, and pydefect 0.10.1 for the correction"}, "notes": ["Charges from +1 to −1 were calculated, in a supercell of 48 atoms whose images lie 10.6 Å apart. There, at one mean-value k-point, away from Γ, VASP relaxed twelve defect structures with PBEsol, and then, with r²SCAN, the best at each charge that the defect held. A relaxation stops, often at its first step in the second functional, once it is predicted to gain under 4 meV more in the first or 8 meV in the second, and that gain is counted. One that runs out of steps may have up to 50 meV left. The size correction (after Kumagai and Oba) uses a static permittivity of 26 to 71 by axis. Of two sites it is on the one that is lowest at a charge of +1, by 0.16 eV in PBEsol. Its other charges were started only there, and on another site its levels may differ.", "F₂ is taken as no richer than at 1000 K and 1 bar, and all else is at 0 K.", "Only the nearest neighbours are listed, so longer bonds may be left out.", "The remaining notes are on the crystal's structure and ground state.", "The ground state's two gaps alone don't show whether spin–orbit coupling has inverted the bands.", "r²SCAN puts Cu's and Ag's filled d levels too high, so such a compound's gap is typically 0.6 to 1.1 eV too narrow, and can close.", "With spin–orbit coupling a gap in r²SCAN is usually too narrow, unless the bands are inverted, so it needn't be nearer the real one than the gap without."], "values": {"host_band_gap_eV": 1.31, "stable_charges": [1, 0], "transition_levels": [{"charges": "+1/0", "above_valence_band_eV": 1.31, "below_conduction_band_eV": 0.0, "kind": "shallow donor"}], "formation_energy_with_fermi_level_at_valence_band_top_eV": {"+1": 0.63, "0": 1.94, "-1": 3.53}, "formation_energy_with_fermi_level_in_mid_gap_eV": 1.29, "growth_for_these_energies": {"favours_the_defect": "most", "chemical_potentials_from_elements_at_0_K_eV": {"F": -4.1, "S": -0.4}, "in_equilibrium_with": ["the phases into which the crystal would decompose, in its place", "elemental Ag", "solid CaS from the Materials Project", "solid AgBiS₂ from our own calculations", "solid CaF₂ from the Materials Project", "solid AgBi₃S₅ from the Materials Project"]}}, "structure": {"cell": {"a": 8.003, "b": 11.466, "c": 8.03}, "sites": [["Ag", "4a", 0, 0, 0], ["Ca", "8b", 0.25, 0.25, 0.2178], ["Bi", "4a", 0, 0, 0.4846], ["S", "8c", 0, 0.2459, 0.4687], ["S", "8d", 0.2394, 0, 0.7117]], "relaxed_in": "r²SCAN", "starting_structure": "a calculated one from the Alexandria database"}, "ground_state": {"method": "r²SCAN", "program": "our DFT code", "energy_above_hull_meV_per_atom": 13, "magnetic_order": "none"}, "notes_on_the_results": {"notes": ["Aligned by the mean electrostatic potential, HSE06's valence-band top lies 0.35 eV below r²SCAN's, and its conduction-band bottom 0.05 eV above r²SCAN's, whose gap is 0.91 eV with the supercell's settings. These values leave out spin–orbit coupling, which narrows the ground state's gap by 0.68 eV. Unless it is said below, a deep level stays put while those edges move, so its depth changes by that edge's shift.", "The level (+1/0) is shallow: no deeper state of its electron was found by a search that began in PBEsol, and a hydrogen-like model with a calculated band mass of 0.25 free-electron masses binds it by under 0.01 eV. No negative state was found to be stable in the gap (though the crossing (+1/−1) lies only 0.14 eV inside the conduction band).", "At a charge of +1, it has 2 Ca at 2.33 Å and 1 Bi at 2.77 Å, where S had 1 Bi at 2.82 Å, 4 Ca at 2.83 Å and 1 Ag at 2.92 Å (of which 1 Ag is now 3.20 Å away and 2 Ca are now 3.45 Å away), and lies 0.6 Å off the site.", "At a charge of −1 it or the atoms near it can rearrange, but the best such structure that was found misses being stable by 0.28 eV where it comes nearest: it has 2 Ca at 2.20 Å and 1 Ag at 3.01 Å, where S had 1 Bi at 2.82 Å, 4 Ca at 2.83 Å and 1 Ag at 2.92 Å (of which 2 Ca are now 3.67 to 3.73 Å away and 1 Bi is now 3.08 Å away), and lies 1.1 Å off the site.", "These energies put the crystal 13 meV per atom above its competing phases of other formulas, which is within the functional's error, so it is taken as level with them, which narrows the chemical potentials' range or fixes them."], "on_the_method": {"known_error": "Twenty donors' levels were 0.15 eV from measured ones on average, but the seven deeper than 0.1 eV were 0.4 off and the worst 1.4; formation energies were 0.5 eV off for Schottky and Frenkel pairs, nearly all in halides, and a like calculation of neutral oxygen vacancies was 0.8 eV off."}}, "run_times": {"this_property": ["Our DFT code, r²SCAN single point (8 atoms, 4×4×4 k-mesh): 14 s on 4 vCPUs (AMD EPYC).", "Our DFT code, HSE06 single point with band energies (8 atoms, 75 k-points, bands at 7 k-points): 79 s on 16 vCPUs (AMD EPYC).", "Our DFT code, HSE06 single point (8 atoms, 75 k-points): 37 s on 16 vCPUs (AMD EPYC).", "Our DFT code, r²SCAN single point with band energies (8 atoms, 5×5×5 k-mesh, bands at 4 k-points): 10 s on 4 vCPUs (AMD EPYC).", "Our DFT code, r²SCAN DFPT Γ-point phonons, permittivity and Born charges with their ground state (8 atoms, 128 k-points, 9×9×9 k-mesh for the density and further k-points of its own for the field's response): 2.1 min on 16 vCPUs (AMD EPYC).", "Our DFT code, r²SCAN DFPT Γ-point phonons with their ground state (8 atoms, 432 k-points): 50 s on 16 vCPUs (AMD EPYC).", "pydefect, finite-size charge corrections, 14 runs: 2 to 5 s each on 4 vCPUs, summing to 39 s.", "Its runs, timed or not, include those on the perfect crystal, and any on an element, but not those behind its hull of competing phases."]}}